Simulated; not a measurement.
{"material": "amorphous SiO₂/largely crystalline HfO₂ with an oxide layer of 75% Sn and 25% Nb", "family": "dipole layers between amorphous silica and largely crystalline hafnia", "design": {"dopant": "Sn", "codopant": "Nb", "share": 25}, "added_cations_1e14_per_cm2": {"Nb": 1.81, "Sn": 5.44}, "method": "Learned potentials made this structure. NEP89 quenched the two films, and PET-MAD relaxed them, and then, with every mass set to 25 u, melted the middle of the stack at 5000 K, held it at 3200 K for 4.5 ps, cooled it to 1400 K in 9 ps and then to 100 K, and relaxed it. r²SCAN at 500 eV (PAW, Γ point, dipole correction) then relaxed it for up to 12 steps, towards 0.12 eV/Å. Atoms tagged 0 stayed where the potentials put them, and those tagged 2 moved as one body. The undoped stacks' and crystalline oxides' values were calculated beforehand in the DFT code, with the same PAW files. A threshold shift is the vacuum step of a blank, which is the same stack with a layer of HfO₂, less this stack's.", "check_against_measurements": "This method missed its check: for six elements, differences between mean shifts were 0.32 V off, where 0.25 was allowed and predicting no change gives 0.44. That supports a large change's direction, and not its size. The other quantities are unchecked. No measured shift was compared for Nb. No measured shift was compared for Sn.", "limits": "There is no silicon channel, gate metal or fixed charge, and the layer was put at the interface by hand. The potentials have no explicit long-range electrostatics. PET-MAD's energies favour large dipoles more than r²SCAN's do, so it probably exaggerates differences between layers. The slab's free faces can set its gap. The melt's height is fixed by an assumed volume for each oxide, which the added thickness mostly repeats.", "note": "This is one small glass. Its step scatters from glass to glass by 0.6 to 1.2 V, depending on the layer, so only the mean of many is a prediction. A state's shares are as the DFT code divides it among the atoms, and another division would give other shares.", "zero_of_the_shifts": "The blank only adds HfO₂ to HfO₂, which should shift nothing, yet its vacuum step lies 0.26 ± 0.05 V from that of the stack with no layer, for an unknown cause. So the zero of these shifts is unsure by about that much, and those from the blank were mostly more negative than the measured ones. This layer's mean shift is negative from the blank and positive from the stack with no layer, so the calculation doesn't show which way it moves a threshold.", "threshold_shift_of_all_cells_V": {"mean": -0.129, "standard_error": 0.076, "cells": 112, "mean_from_the_stack_with_no_layer": 0.129}, "r2SCAN": {"vacuum_step_hafnia_less_silica_eV": -2.693, "slab_gap_eV": 2.186, "highest_filled_state_shares": {"O": 0.96, "Si": 0.04, "Hf": 0.0, "Sn": 0.0, "Nb": 0.0}, "lowest_empty_state_shares": {"O": 0.58, "Si": 0.02, "Hf": 0.05, "Sn": 0.31, "Nb": 0.03}, "threshold_shift_V": 0.797, "largest_force_left_eV_per_angstrom": 0.099, "dopants": {"Nb": {"effective_coordination_number": 4.5, "oxygen_bond_angstrom": 1.888, "share_of_its_oxygens_on_Si": 0.56, "share_of_its_oxygens_on_Hf": 0.22}, "Sn": {"effective_coordination_number": 5.13, "oxygen_bond_angstrom": 2.046, "share_of_its_oxygens_on_Si": 0.21, "share_of_its_oxygens_on_Hf": 0.67}}, "Si_O_Si_bridges": 43, "oxygens_on_one_Si": 11, "O_O_bonds": 0}, "structure_from_the_learned_potentials": {"cell_angstrom": [10.5, 10.5, 29.0], "elements": "O O O O Si Si O Si Si Si Si O O Si O O O O Si O O O Si O O O Si Si O Si Si Si Si O O O O Si O O O Si O Si O O O O Si O O O O O O Si Si O Si O O O O O Si O O O O Si O O Hf O O O O O O O O O O O O O O Hf O Hf O Hf O O Hf O O O O O Hf Hf O Hf O O O O O Hf O Hf Hf Hf O Hf O Hf O Hf O O O O O O Hf Hf Hf O Hf O O O Hf Hf Hf O O O O Hf Hf O O O O O Sn O O O Sn O O O O Nb Sn Nb Sn O Sn O O O O Sn O", "tags": "1110011010111111010010010010010001010111011110111000001101001110101001011121111211222112221122121211212122222221122212121212111222121121211211121111111111111111111111111", "positions_angstrom": [[0.58, 2.876, 9.907], [9.678, 5.625, 13.139], [9.024, 0.375, 14.474], [1.158, 9.436, 7.106], [10.282, 9.322, 7.912], [5.608, 6.702, 12.047], [2.955, 0.175, 10.62], [3.871, 9.848, 6.42], [7.05, 2.743, 12.342], [7.702, 5.45, 6.371], [6.154, 8.509, 9.673], [3.73, 4.214, 11.456], [0.843, 5.322, 10.875], [5.711, 0.433, 13.577], [5.547, 7.971, 11.086], [3.843, 3.959, 14.189], [6.388, 6.367, 6.172], [2.34, 9.868, 13.416], [8.786, 3.986, 8.764], [4.925, 8.612, 6.25], [10.182, 4.832, 8.59], [4.45, 1.598, 8.741], [5.206, 7.167, 6.933], [9.496, 0.874, 10.265], [5.641, 7.363, 8.498], [8.546, 9.056, 5.332], [3.409, 4.907, 12.884], [4.771, 2.083, 7.228], [7.656, 3.997, 5.637], [0.954, 4.43, 9.477], [1.164, 9.407, 5.494], [3.706, 4.853, 7.828], [9.131, 0.048, 5.735], [4.794, 4.559, 9.048], [3.899, 6.18, 6.892], [8.541, 3.507, 10.246], [9.299, 10.493, 7.364], [9.637, 2.412, 10.948], [5.73, 2.552, 16.632], [2.807, 9.909, 16.258], [9.624, 7.906, 7.451], [9.138, 9.797, 10.366], [1.798, 4.861, 13.173], [1.77, 9.907, 14.957], [7.738, 9.015, 9.844], [0.422, 7.996, 5.086], [1.031, 0.894, 15.146], [6.014, 5.481, 11.095], [5.124, 4.232, 10.591], [3.931, 3.467, 6.996], [6.352, 2.299, 7.096], [4.395, 0.877, 6.185], [0.125, 0.099, 5.028], [2.744, 9.601, 5.235], [3.102, 2.464, 16.243], [3.992, 0.141, 9.317], [9.46, 7.758, 5.816], [6.246, 1.945, 13.526], [7.792, 2.586, 6.442], [8.871, 6.288, 5.596], [4.226, 6.326, 12.872], [8.346, 1.885, 12.035], [6.838, 6.946, 13.078], [8.246, 1.367, 5.453], [3.0, 0.407, 12.272], [8.867, 2.793, 7.654], [5.993, 2.953, 11.09], [2.251, 5.004, 8.527], [7.91, 5.144, 7.977], [0.331, 4.784, 12.333], [3.472, 9.816, 8.008], [10.372, 9.203, 9.497], [2.023, 2.479, 18.724], [0.644, 6.052, 16.718], [1.638, 9.523, 23.969], [6.116, 7.736, 18.309], [0.662, 9.626, 20.062], [8.503, 4.404, 18.297], [5.898, 4.599, 18.114], [6.88, 6.025, 23.972], [5.921, 6.015, 20.245], [0.536, 3.759, 18.111], [1.952, 7.773, 22.152], [9.696, 9.528, 23.919], [9.692, 6.032, 23.926], [0.57, 8.291, 17.977], [0.661, 2.434, 20.187], [5.733, 0.775, 23.54], [4.483, 4.282, 21.959], [8.325, 6.029, 22.45], [5.942, 9.526, 20.132], [4.67, 7.761, 19.853], [4.483, 0.776, 21.954], [7.208, 4.277, 22.156], [7.23, 6.061, 18.766], [7.207, 0.777, 22.156], [3.438, 6.034, 20.285], [4.439, 6.035, 23.917], [8.677, 6.018, 20.318], [8.184, 0.91, 18.559], [5.737, 4.277, 23.544], [4.801, 0.687, 19.871], [7.207, 7.777, 22.158], [4.635, 4.322, 19.868], [1.956, 0.775, 22.152], [9.735, 0.777, 21.966], [9.694, 2.527, 23.921], [6.882, 9.527, 23.972], [1.953, 4.279, 22.146], [3.071, 9.525, 22.436], [4.44, 9.528, 23.909], [9.813, 0.822, 19.856], [2.039, 9.554, 18.543], [0.49, 0.775, 23.547], [9.734, 4.279, 21.967], [5.732, 7.776, 23.544], [0.684, 6.035, 19.551], [0.491, 4.276, 23.547], [0.606, 8.823, 15.224], [0.488, 7.774, 23.55], [3.365, 9.546, 20.239], [1.637, 6.022, 23.97], [8.625, 9.435, 20.161], [1.637, 2.529, 23.963], [3.279, 0.828, 18.391], [3.383, 2.492, 20.333], [7.216, 2.69, 18.125], [3.073, 6.027, 22.438], [8.323, 9.527, 22.448], [4.44, 2.528, 23.908], [9.941, 4.243, 19.87], [6.881, 2.526, 23.968], [5.723, 0.203, 17.931], [3.13, 7.812, 18.422], [8.325, 2.526, 22.446], [10.067, 7.789, 19.783], [3.072, 2.528, 22.434], [5.852, 2.47, 19.648], [8.634, 2.64, 20.284], [9.735, 7.774, 21.966], [3.537, 5.736, 16.504], [9.848, 7.695, 16.378], [7.342, 9.45, 18.489], [4.482, 7.775, 21.956], [5.406, 9.925, 9.586], [10.37, 3.235, 12.239], [5.257, 0.015, 15.047], [8.833, 5.787, 15.854], [2.208, 6.014, 18.024], [0.392, 3.478, 15.036], [6.406, 5.22, 15.234], [3.083, 4.194, 18.538], [4.386, 0.874, 16.547], [7.457, 4.163, 13.07], [8.666, 7.515, 18.228], [4.579, 0.256, 12.476], [8.83, 9.596, 16.873], [8.542, 9.396, 13.569], [4.826, 4.335, 16.091], [7.864, 5.684, 14.064], [9.978, 4.31, 16.52], [0.556, 0.836, 18.033], [2.066, 2.72, 14.484], [2.436, 1.854, 12.749], [8.824, 2.541, 16.596], [8.624, 7.868, 14.641], [9.369, 9.258, 11.904], [9.779, 0.8, 16.31], [6.807, 9.808, 13.137]]}, "structure_after_r2SCAN": {"cell_angstrom": [10.5, 10.5, 29.0], "elements": "O O O O Si Si O Si Si Si Si O O Si O O O O Si O O O Si O O O Si Si O Si Si Si Si O O O O Si O O O Si O Si O O O O Si O O O O O O Si Si O Si O O O O O Si O O O O Si O O Hf O O O O O O O O O O O O O O Hf O Hf O Hf O O Hf O O O O O Hf Hf O Hf O O O O O Hf O Hf Hf Hf O Hf O Hf O Hf O O O O O O Hf Hf Hf O Hf O O O Hf Hf Hf O O O O Hf Hf O O O O O Sn O O O Sn O O O O Nb Sn Nb Sn O Sn O O O O Sn O", "tags": "1110011010111111010010010010010001010111011110111000001101001110101001011121111211222112221122121211212122222221122212121212111222121121211211121111111111111111111111111", "positions_angstrom": [[0.647, 2.855, 9.856], [9.993, 5.559, 13.181], [9.462, 0.318, 14.332], [1.158, 9.436, 7.106], [10.282, 9.322, 7.912], [5.811, 6.732, 12.011], [3.067, 0.052, 10.568], [3.871, 9.848, 6.42], [7.254, 2.841, 12.224], [7.702, 5.45, 6.371], [6.214, 8.506, 9.63], [3.911, 4.222, 11.455], [1.01, 5.266, 10.882], [5.94, 0.562, 13.361], [5.624, 8.013, 11.077], [4.129, 3.889, 14.164], [6.388, 6.367, 6.172], [2.887, 9.692, 13.3], [8.786, 3.986, 8.764], [4.925, 8.612, 6.25], [10.184, 4.844, 8.636], [4.45, 1.598, 8.741], [5.206, 7.167, 6.933], [9.563, 0.854, 10.242], [5.641, 7.363, 8.498], [8.546, 9.056, 5.332], [3.654, 4.879, 12.899], [4.771, 2.083, 7.228], [7.656, 3.997, 5.637], [0.992, 4.42, 9.452], [1.164, 9.407, 5.494], [3.706, 4.853, 7.828], [9.131, 0.048, 5.735], [4.83, 4.592, 9.018], [3.899, 6.18, 6.892], [8.651, 3.501, 10.266], [9.299, 10.493, 7.364], [9.781, 2.389, 10.911], [5.989, 2.569, 16.394], [3.238, 9.742, 16.198], [9.624, 7.906, 7.451], [9.202, 9.78, 10.321], [2.036, 4.734, 13.204], [2.285, 9.686, 14.823], [7.805, 9.001, 9.83], [0.422, 7.996, 5.086], [1.527, 0.652, 14.954], [6.154, 5.531, 11.013], [5.261, 4.274, 10.529], [3.931, 3.467, 6.996], [6.352, 2.299, 7.096], [4.395, 0.877, 6.185], [0.125, 0.099, 5.028], [2.744, 9.601, 5.235], [3.316, 2.331, 16.234], [4.073, 0.112, 9.264], [9.46, 7.758, 5.816], [6.445, 2.076, 13.44], [7.792, 2.586, 6.442], [8.871, 6.288, 5.596], [4.489, 6.288, 12.916], [8.522, 1.908, 12.042], [7.127, 7.012, 12.944], [8.246, 1.367, 5.453], [3.335, 0.316, 12.159], [8.867, 2.793, 7.654], [6.168, 3.007, 10.993], [2.251, 5.004, 8.527], [7.91, 5.144, 7.977], [0.582, 4.684, 12.329], [3.472, 9.816, 8.008], [10.44, 9.177, 9.484], [2.556, 2.457, 18.455], [1.025, 5.895, 16.489], [2.298, 9.472, 23.777], [6.687, 7.715, 18.102], [1.236, 9.539, 19.825], [8.939, 4.246, 18.154], [6.347, 4.577, 17.856], [7.54, 5.973, 23.78], [6.52, 5.955, 20.001], [0.969, 3.655, 17.896], [2.612, 7.721, 21.96], [10.356, 9.476, 23.727], [10.352, 5.981, 23.734], [1.205, 8.084, 17.773], [1.265, 2.374, 19.976], [6.393, 0.724, 23.348], [5.143, 4.231, 21.767], [8.985, 5.977, 22.258], [6.533, 9.534, 19.867], [5.273, 7.711, 19.653], [5.142, 0.724, 21.762], [7.868, 4.226, 21.964], [7.795, 5.994, 18.516], [7.867, 0.725, 21.964], [4.051, 5.993, 20.146], [5.098, 5.984, 23.725], [9.26, 5.962, 20.103], [8.715, 0.878, 18.455], [6.396, 4.225, 23.351], [5.386, 0.679, 19.695], [7.866, 7.725, 21.966], [5.158, 4.296, 19.662], [2.616, 0.724, 21.96], [10.395, 0.725, 21.774], [10.354, 2.475, 23.728], [7.541, 9.475, 23.78], [2.613, 4.228, 21.954], [3.73, 9.473, 22.244], [5.099, 9.476, 23.717], [10.402, 0.785, 19.655], [2.621, 9.446, 18.342], [1.15, 0.723, 23.355], [10.394, 4.228, 21.775], [6.392, 7.724, 23.352], [1.246, 5.943, 19.361], [1.151, 4.224, 23.355], [1.165, 8.548, 15.008], [1.148, 7.722, 23.358], [3.981, 9.491, 20.052], [2.297, 5.97, 23.778], [9.219, 9.364, 19.974], [2.297, 2.477, 23.771], [3.839, 0.749, 18.252], [3.972, 2.472, 20.106], [7.558, 2.505, 17.802], [3.733, 5.975, 22.246], [8.983, 9.475, 22.256], [5.1, 2.476, 23.716], [10.462, 4.142, 19.675], [7.541, 2.475, 23.775], [6.376, 0.381, 17.648], [3.711, 7.712, 18.282], [8.985, 2.475, 22.254], [10.639, 7.711, 19.589], [3.732, 2.476, 22.242], [6.428, 2.464, 19.49], [9.274, 2.548, 20.179], [10.395, 7.722, 21.774], [3.886, 5.804, 16.245], [10.335, 7.61, 16.176], [7.964, 9.425, 18.304], [5.142, 7.724, 21.764], [5.512, 9.93, 9.467], [10.598, 3.149, 12.222], [5.209, 0.142, 14.716], [9.131, 5.721, 15.797], [2.618, 6.026, 17.78], [0.677, 3.035, 15.084], [6.702, 5.313, 15.092], [3.567, 4.224, 18.327], [4.77, 0.87, 16.413], [7.68, 4.275, 12.909], [9.22, 7.492, 18.051], [4.947, 0.373, 12.134], [9.483, 9.595, 16.736], [8.775, 9.38, 13.51], [5.198, 4.409, 15.976], [8.152, 5.743, 13.953], [10.299, 4.217, 16.371], [1.079, 0.81, 17.822], [2.429, 2.58, 14.4], [2.744, 1.736, 12.679], [9.115, 2.43, 16.382], [8.943, 7.836, 14.586], [9.506, 9.202, 11.838], [10.333, 0.849, 16.078], [7.051, 9.893, 13.172]]}, "run_times": ["melt and quench of 2 cells with the learned potential PET-MAD, 64 runs (169 atoms): 3,264 to 5,570 s each on 4 vCPUs (AMD EPYC, Intel Xeon).", "r²SCAN relaxation, 126 runs (169 atoms): 157 to 1,310 s each on 16 vCPUs (AMD EPYC, Intel Xeon).", "HSE06 single point, 3 runs (169 atoms): 434 to 859 s each on 16 vCPUs (AMD EPYC, Intel Xeon)."]}